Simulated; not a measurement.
{"material": "amorphous Hf₆₄Lu₃₀Ti₆ oxide", "nominal_atomic_percent": {"Hf": 22.46, "Lu": 10.53, "O": 64.91, "Ti": 2.11}, "how_its_cells_were_made": "The learned potential PET-MAD-S 1.6 cooled 6 melts of about 98 atoms (starting temperature 4000 to 4500 K) at 97 to 270 K/ps, with its pressure corrected to DFT's, to 45% of their starting temperature, and then to 300 K in a few ps. VASP, in r²SCAN+rVV10 without spin, then relaxed each glass's atoms and volume at 0 K. Springs kept the hot anions from pairing. So fast a quench leaves more disorder than a real glass has, and the composition may really crystallise or unmix.", "cell": "Number 1 of 5. One cell's values scatter about the glass's.", "atoms_in_the_cell": {"Hf": 22, "Lu": 10, "O": 63, "Ti": 2}, "structure": {"method": "A learned potential's quench, last relaxed in r²SCAN+rVV10 by our DFT code.", "cubic_cell_side_angstrom": 10.67, "positions_angstrom": {"Hf": [[0.02, 1.65, 1.96], [1.11, 6.24, 8.93], [7.26, 10.57, 2.39], [9.75, 5.54, 3.46], [4.7, 2.28, 0.75], [10.59, 9.52, 8.24], [6.83, 4.16, 3.19], [4.22, 6.77, 9.87], [9.41, 7.9, 0.09], [1.14, 3.39, 6.2], [2.7, 2.93, 3.23], [1.23, 4.6, 0.84], [6.8, 7.5, 1.74], [8.97, 4.74, 6.59], [4.13, 4.6, 5.64], [0.32, 8.34, 2.83], [1.85, 9.74, 0.15], [1.07, 10.63, 5.02], [3.75, 1.57, 7.42], [3.97, 9.96, 2.63], [3.09, 9.0, 7.71], [8.71, 9.03, 5.1]], "Lu": [[8.6, 4.61, 0.11], [3.28, 6.64, 2.37], [6.19, 9.98, 7.08], [5.73, 7.68, 4.81], [0.65, 2.2, 9.3], [8.19, 0.99, 10.19], [6.29, 3.58, 8.35], [9.05, 1.45, 6.67], [1.06, 6.83, 5.72], [5.35, 9.99, 10.16]], "O": [[9.28, 7.2, 2.22], [1.61, 0.93, 3.23], [7.8, 5.57, 8.01], [2.55, 6.1, 0.29], [10.14, 10.02, 6.32], [0.72, 8.13, 9.73], [1.0, 6.25, 2.67], [8.97, 8.71, 9.01], [10.2, 3.33, 7.49], [4.54, 3.44, 7.14], [4.25, 1.62, 2.91], [9.94, 9.94, 3.7], [7.9, 9.2, 0.91], [2.34, 8.74, 1.91], [1.51, 8.7, 4.46], [2.91, 3.33, 1.18], [1.4, 4.31, 9.52], [7.31, 8.04, 6.4], [5.47, 6.01, 6.2], [5.42, 5.5, 8.88], [4.73, 2.25, 9.44], [10.65, 9.27, 1.08], [6.3, 0.91, 0.85], [2.57, 0.05, 6.32], [7.71, 3.13, 6.76], [1.02, 0.96, 0.44], [6.9, 0.13, 8.85], [1.23, 8.36, 7.15], [7.18, 1.86, 3.5], [5.45, 3.48, 4.51], [0.76, 3.49, 2.71], [8.19, 4.97, 4.71], [5.55, 9.25, 1.62], [3.62, 0.22, 0.76], [10.66, 4.79, 5.17], [8.64, 4.4, 2.21], [4.55, 8.61, 6.42], [2.93, 6.86, 8.27], [3.48, 8.73, 9.9], [5.57, 10.44, 3.84], [4.14, 8.13, 3.58], [0.09, 1.79, 5.37], [7.75, 2.98, 9.77], [10.36, 3.14, 0.44], [10.37, 5.92, 10.61], [1.99, 2.41, 7.74], [2.31, 5.14, 6.29], [7.72, 6.59, 0.22], [9.9, 7.33, 4.67], [2.85, 2.72, 5.23], [1.63, 10.44, 8.88], [5.32, 1.13, 6.17], [5.0, 6.82, 1.03], [7.38, 8.69, 3.57], [6.31, 6.14, 3.22], [10.49, 6.08, 7.45], [5.77, 8.05, 8.9], [4.34, 10.53, 8.3], [3.34, 4.86, 3.64], [9.76, 0.8, 8.65], [5.89, 3.7, 1.47], [7.72, 0.02, 5.7], [8.88, 0.97, 1.65]], "Ti": [[5.64, 1.56, 4.41], [6.4, 6.73, 7.74]]}}, "density": {"method": "The volume that VASP's r²SCAN+rVV10 gave after the learned potential's quench.", "known_error": "It was 4% from the measured density (root mean square) in 45 oxide glasses and dense films.", "g_per_cm3": 9.27}, "thermal_conductivity": {"method": "Calculated by the harmonic theory of Allen and Feldman, in r²SCAN+rVV10 without spin, by our plane-wave PAW DFT code. That relaxed the cell's atoms again at its volume, to 0.003 eV/Å, and found its force constants by perturbation theory, at 500 eV and Γ. They were interpolated to 4×4×4 wavevectors, with the long-ranged forces of the Born charges. A mode's diffusivity sums its couplings to the others by the heat flux, and we gave that sum's delta function a Gaussian's standard deviation of 1.1 meV, which is four spacings of the lower half of the modes. The modes have Bose–Einstein statistics, and the structure is frozen at every temperature. Anharmonicity, the long free paths of sound waves, any electrons' heat and a film's interfaces are left out.", "known_error": "It usually reads low, and it failed its check on films. For about 55 bulk oxide glasses at room temperature, it gave a median 0.8 of the measured value, and 0.65 to 1.1 for eight in ten. About a quarter of those were measured as diffusivities, which we multiplied by our own heat capacities. For 19 oxide and nitride films the median was 0.8 too, but that range was 0.5 to 1.6, and it predicted the changes between one laboratory's films no better than assuming none. In–Zn and In–Ga–Zn oxides read 0.45 to 0.75, and no oxide of Hf or Zr could be checked. Other temperatures are nearly unchecked, and the cold values can be much lower still, as Si₃N₄'s was at 100 K.", "at_300_k_w_per_m_k": 0.814, "along_x_y_and_z_at_300_k_w_per_m_k": [0.816, 0.802, 0.825], "by_temperature_w_per_m_k": {"100 K": 0.394, "150 K": 0.546, "200 K": 0.665, "250 K": 0.752, "300 K": 0.814, "400 K": 0.892, "500 K": 0.936, "600 K": 0.961}}, "dielectric_response": {"method": "Perturbation theory in r²SCAN+rVV10 by our DFT code, on a shifted 2×2×2 mesh, with the ions' part from the harmonic modes at Γ. One soft mode can dominate that part in a cell.", "known_error": "These weren't themselves checked against measurements. In 356 oxide cells both constants were a median 2% above those of a method in VASP, whose static constant erred by about 25% against measured oxides. That one was 1.6 to 1.8 times too high for five of nine films with much La or Zr, and only 0.4 to 0.6 of the four highest measured constants, those of Nb₂O₅, SrTa₂O₆, LaLuO₃ and a bismuth borate.", "electronic_dielectric_constant": 4.35, "static_dielectric_constant": 21.7, "mean_born_charges_e": {"Hf": 4.97, "Lu": 3.79, "O": -2.49, "Ti": 4.74}}, "notes_on_the_results": {"remarks": ["2 of the 6 melts showed Bragg peaks at first, and ended amorphous only when cooled again, faster.", "One melt gave no relaxation. The relaxation stalled."]}, "run_times": ["r²SCAN+rVV10 relaxation, perturbation theory with a field and Allen–Feldman sums in our DFT code (97 atoms): 830 s on 16 vCPUs (AMD EPYC)."]}